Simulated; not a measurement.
{"formula": "HfZrTi", "space_group": "P6_3/mmc", "property": "phonon-limited electrical resistivity", "method": {"name": "An attempt at harmonic phonons and their coupling to the electrons by linear response in r²SCAN, without spin–orbit coupling, and then at the Boltzmann equation, whose result our own script scales to the converged plasma energy", "program": "dft", "known_error": "In our tests it gave 0.35 to 1.6 times the measured resistivities of 37 compounds, and typically 0.85 times."}, "notes": ["Zr and Ti are ordered here on sites with like surroundings, over which a real sample may mix them at random. The resistivity is the ordered model's. Scattering by disorder is left out, and can far outweigh the phonons', so the disordered alloy's may be many times higher."], "caution": "Some of these results are doubtful; see the notes after them.", "structure": {"cell": {"a": 4.867, "c": 6.096}, "sites": [["Hf", "2a", 0, 0, 0], ["Zr", "2c", "1/3", "2/3", 0.25], ["Ti", "2d", "1/3", "2/3", 0.75]], "relaxed_in": "r²SCAN", "starting_structure": "a calculated one from the Open Quantum Materials Database"}, "values": {"resistivity_300K_microohm_cm": null}, "ground_state": {"method": "r²SCAN", "program": "dft", "energy_above_hull_meV_per_atom": 16, "magnetic_order": "antiferromagnetic", "kind_of_order_is_decided_in_this_method": false}, "notes_on_the_results": {"notes": ["No value is given. The ground state has moments, which a run in PBEsol didn't keep, and this calculation is of the crystal without them.", "The run's numbers follow all the same. They may be far off.", "The DFT code relaxed the crystal again in r²SCAN, where its volume is 0.3% smaller. Linear response gave its harmonic phonons and their coupling to the electrons, on a mesh that stands for a supercell 12 Å wide. The electrons' smearing of 0.4 eV, with which the phonons were calculated, can hide a weak charge-density wave. For the sums over the Fermi surface, the phonons and their coupling were interpolated onto a much denser mesh.", "By the Boltzmann equation, phonons give a perfect crystal 44.6 μΩ cm at 300 K, as the inverse of its mean conductivity. It is 45.6 in the plane of a and b, and 42.9 along c.", "Carriers, in r²SCAN: a plasma energy of 3.18 eV, 0.74 states per eV per atom at the Fermi level, and a root mean square speed of 0.33 × 10⁶ m/s. The plasma energy is a root mean square over directions. It is 3.14 in the plane of a and b, and 3.26 along c.", "Scattering: λ = 0.38, and λ_tr = 0.40 with each collision counted by how much it turns the current. Half of λ_tr comes from phonons under 16.6 meV. The lifetime, by Drude's formula, is 10.8 fs.", "In μΩ cm, the resistivity is 1207 λ_tr over the square of the plasma energy in eV, times 0.96 for how fully 300 K excites the phonons, and times 0.99 for the rest: the current favours the states that scatter least, and the bands change within kT of the Fermi level. With only the temperature and the phonons' excitation changed, as in Ziman's formula, it rises by 0.361% per K at 300 K, and falls to 7.02 μΩ cm at 77 K, where that formula errs high. Half of the resistivity at 77 K comes from phonons under 14.0 meV.", "The mean free path, weighted by the current, is 4.26 nm. A square wire 8 nm wide along c, the best of three directions at right angles, would have 62.7 μΩ cm, if its walls scatter every electron diffusely. Wires in other directions may differ: in our two tests on cubic metals, they gave up to 7% more in NiAl, and about twice as much in ReO₃.", "By Drude's formula, the resistivity is scaled from the plasma energy on the Fermi surface's mesh to the converged one. The mean free path isn't scaled, and its change with the mesh isn't given. With an eighth of the points on the mesh for the Fermi surface, the resistivity comes out within 1%, and the wire's differs by under 1%. The full mesh's density of states is within 3% of the converged one. The phonons' own mesh wasn't refined. At q = (0.5, 0, 0) and q = (0.5, 0, 0.5) in the reciprocal axes of the cell that is given, where a distortion would double the primitive cell, the phonons are merely interpolated, so an instability there could be missed.", "The remaining notes are on the crystal's structure and ground state.", "The magnetic order is undecided, since the lowest states are too close to rank with confidence. Only some starts reach its moments, and DFT often gives such a metal moments that the real one lacks, so this one's may not be real."]}, "run_times": {"this_property": ["r²SCAN single point, 2 runs (6 atoms): 5 s (100 k-points) and 9 s (800 k-points) on 4 vCPUs (Intel Xeon).", "r²SCAN relaxation (6 atoms, 384 k-points, 5 steps): 19 s on 4 vCPUs (Intel Xeon).", "r²SCAN DFPT electron–phonon coupling with its ground state, Boltzmann resistivity and Eliashberg equations (6 atoms, 486 k-points, 18-point q-mesh, 9,216-point fine k- and q-mesh): 6.2 min on 60 vCPUs (Intel Xeon).", "Together these used 6.2 vCPU-hours."]}}